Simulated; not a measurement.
{"formula": "RbTl2CaCl5", "space_group": "Immm", "property": "spin–orbit splittings at the band edges", "method": {"name": "r²SCAN with spin–orbit coupling", "program": "dft", "known_error": "In our tests on 11 semiconductors with no atom heavier than tellurium, r²SCAN's split-off energies were typically 5% under the measured ones (in Carrier and Wei, arXiv:cond-mat/0403409), while its gaps are usually too narrow, and its spin splittings have had only one test against measurement (Sakano et al., arXiv:1205.3005)."}, "notes": ["The bands, and so the gap, were made self-consistent with spin–orbit coupling, with no atom moved.", "The crystal has an inversion, which with time reversal keeps every level twofold, so no band's spins are split.", "The ground state's gap with the coupling is from another run, whose band edges were sought in another way.", "Coordinates of k are in the reciprocal axes of the conventional cell.", "The remaining notes are on the crystal's structure and ground state.", "Without spin–orbit coupling, the gap in r²SCAN+rVV10 of a halide of Tl or Pb is typically about 10% too narrow.", "With spin–orbit coupling a gap in r²SCAN+rVV10 is usually too narrow, so it needn't be nearer the real one than the gap without."], "structure": {"cell": {"a": 5.167, "b": 7.39, "c": 15.28}, "sites": [["Rb", "2a", 0, 0, 0], ["Tl", "4j", 0.5, 0, 0.2906], ["Ca", "2c", 0.5, 0.5, 0], ["Cl", "2d", 0.5, 0, 0.5], ["Cl", "8l", 0, 0.2532, 0.3721]], "relaxed_in": "r²SCAN+rVV10", "starting_structure": "a calculated one from the Alexandria database"}, "values": {"r²SCAN_gap_without_the_coupling_eV": 4.41, "r²SCAN_gap_with_the_coupling_eV": 4.09, "valence_top_at": "zone-boundary point k = (0, 0, 1)", "conduction_bottom_at": "zone-boundary point k = (0, 0, 1)", "valence_spin_splitting_meV": 0, "valence_spin_splitting_coefficient_α_eV_Å": 0, "conduction_spin_splitting_meV": 0, "conduction_spin_splitting_coefficient_α_eV_Å": 0}, "ground_state": {"method": "r²SCAN+rVV10", "program": "dft", "energy_above_hull_meV_per_atom": 66, "magnetic_order": "none"}, "notes_on_the_results": {"notes": ["Without the coupling, neither edge is a threefold level that lies clear of the other bands, so no split-off energy is given."]}, "run_times": {"this_property": ["r²SCAN single point, 2 runs (9 atoms): 8 s (45 k-points) and 13 s (135 k-points) on 4 vCPUs (Intel Xeon).", "r²SCAN single point with band energies, 3 runs (9 atoms, 45 k-points): from 10 s (bands at 10 k-points) to 23 s (bands at 61 k-points) on 4 vCPUs (Intel Xeon), summing to 44 s.", "r²SCAN+SOC single point with band energies (9 atoms, 45 k-points, with a search for the band edges over many further k-points): 12 s on 16 vCPUs (Intel Xeon).", "Together these used 7.5 vCPU-minutes."]}}